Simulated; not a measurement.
{"formula": "C16H36I8N4O4Pb3", "space_group": "P-1", "property": "refractive index and optical absorption", "method": {"name": "r²SCAN+rVV10 by independent particles, moved to HSE06's gap, without excitons, local fields, phonons or spin–orbit coupling", "program": "dft", "known_error": "In our tests on 54 crystals with direct gaps over 1.2 eV, it missed the refractive index measured below the gap by 3% on average, while Abbe numbers were about a quarter too high, and absorption near the edge was often only half the measured."}, "notes": ["Local fields would lower the index and the absorption most for light polarised perpendicular to its layers. In our tests on four layered semiconductors, that index less the one within the layers was 0.2 to 0.6 too high, so a large birefringence may be half the real one, and a small one many times too small or of the wrong sign. If p, d or f levels of Pb and I form a band edge, spin–orbit coupling mixes them, which can brighten a weak or forbidden transition, though not one that parity forbids, and can shrink the spread between polarisations.", "The onsets share the error of HSE06's gap. In our tests on ten halides of Tl or Pb, HSE06 without spin–orbit coupling missed the measured gap by 0.3 eV on average, either way.", "In our tests on five halides of Tl or Pb, HSE06's gap with the coupling was 0.4 to 1.0 eV narrower than the measured one.", "Coordinates of k are in the reciprocal axes of the conventional cell.", "The remaining notes are on the crystal's structure and ground state.", "The gap in r²SCAN+rVV10 is typically 20 to 30% too narrow, by our tests.", "With spin–orbit coupling a gap in r²SCAN+rVV10 is usually too narrow, so it needn't be nearer the real one than the gap without."], "caution": "Some of these results are doubtful; see the notes after them.", "structure": {"cell": {"a": 9.1, "b": 10.083, "c": 12.058, "alpha": 66.56, "beta": 76.84, "gamma": 88.65}, "sites": [["N", "2i", 0.3449, 0.8477, 0.583], ["N", "2i", 0.4572, 0.2928, 0.0483], ["H", "2i", -0.0164, 0.6933, 0.706], ["H", "2i", 0.1471, 0.8804, 0.5166], ["H", "2i", 0.1397, 0.9244, 0.6478], ["H", "2i", 0.1311, 0.6645, 0.7859], ["H", "2i", 0.2288, 0.3308, 0.0911], ["H", "2i", 0.3523, 0.4193, 0.1402], ["H", "2i", 0.3493, 0.4827, 0.9797], ["H", "2i", 0.3553, 0.5048, 0.5945], ["H", "2i", 0.3477, 0.5575, 0.7203], ["H", "2i", 0.3514, 0.0731, 0.519], ["H", "2i", 0.3703, 0.7618, 0.4472], ["H", "2i", 0.3788, 0.8399, 0.895], ["H", "2i", 0.378, 0.8184, 0.669], ["H", "2i", 0.4148, 0.0078, 0.4008], ["H", "2i", 0.4458, 0.8206, 0.0594], ["H", "2i", 0.363, 0.218, 0.9398], ["H", "2i", 0.4898, 0.6417, 0.1453], ["H", "2i", 0.4803, 0.2701, 0.4738], ["Pb", "1a", 0, 0, 0], ["Pb", "2i", 0.0147, 0.3402, 0.6818], ["C", "2i", 0.106, 0.6959, 0.6944], ["C", "2i", 0.176, 0.8465, 0.6067], ["C", "2i", 0.3198, 0.5875, 0.6299], ["C", "2i", 0.3403, 0.3873, 0.0664], ["C", "2i", 0.3977, 0.7324, 0.5373], ["C", "2i", 0.4189, 0.9935, 0.4946], ["C", "2i", 0.4587, 0.7672, 0.8709], ["C", "2i", 0.5278, 0.7398, 0.0602], ["O", "2i", 0.1598, 0.5921, 0.6444], ["O", "2i", 0.4665, 0.7444, 0.7753], ["I", "2i", 0.0509, 0.6687, 0.0479], ["I", "2i", 0.1877, 0.957, 0.2166], ["I", "2i", 0.231, 0.4385, 0.3976], ["I", "2i", 0.2812, 0.1228, 0.7577]], "relaxed_in": "r²SCAN+rVV10", "starting_structure": "a measured one from the Crystallography Open Database"}, "values": {"refractive_index_at_long_wavelengths": 1.95, "electronic_permittivity": 3.81, "refractive_index_at_589_nm": 2.04, "refractive_index_at_589_nm_by_polarisation": {"at 43° from b": 1.95, "at 51° from b": 2.05, "at 40° from c": 2.11}, "birefringence_at_long_wavelengths": 0.137, "birefringence_at_589_nm": 0.168, "abbe_number": 15, "onset_of_direct_absorption_at_1_per_μm_eV": 3.92, "onset_above_band_gap_eV": 0.07, "onset_of_direct_absorption_at_10_per_μm_eV": 4.19, "direct_absorption_at_589_nm_per_μm": 0, "efficiency_of_an_ideal_solar_cell_0.5_μm_thick_by_direct_absorption_percent": 0.1}, "ground_state": {"method": "r²SCAN+rVV10", "program": "dft", "energy_above_hull_meV_per_atom": 136, "magnetic_order": "none"}, "notes_on_the_results": {"notes": ["Every transition is moved up by 0.42 eV, which makes the least direct gap 3.92 eV, as in HSE06. The band gap in HSE06 is 3.85 eV, and without phonons nothing is absorbed between the two.", "The transition across r²SCAN+rVV10's least direct gap, at the zone-boundary point k = (0.5, 0.5, 0.5), is weak: its Kane energy 2|p|²/m is 0.69 eV, as a mean over polarisations. The first transition at that point whose mean Kane energy is 1 eV or more lies 0.48 eV higher.", "Some polarisation reaches 1 per μm at 3.92 eV, and at 4.05 eV all of them do, a spread of 0.13 eV. The first polarisation lies at 33° from a and the last at 54° from b, 82° apart.", "Up to 11 eV, the mean ε₂, smoothed by 0.1 eV, has peaks of 10 at 5.0 eV and 2.8 at 8.3 eV.", "Spin–orbit coupling, which is left out, narrows the least direct gap by 0.78 eV, and may move the onsets by as much. A solar cell's efficiency could be far from this one.", "The remaining notes are on the crystal's structure and ground state.", "The ground state's band edges weren't searched for again with spin–orbit coupling, so its gap with that may be too wide."]}, "run_times": {"this_property": ["HSE06 single point with band energies (71 atoms, 6 k-points, bands at 7 k-points): 49 s on 32 vCPUs (AMD EPYC).", "r²SCAN+rVV10 single point with independent-particle optics (71 atoms, 18 k-points, 371 bands, k·p interpolation between the k-points): 80 s on 16 vCPUs (AMD EPYC).", "r²SCAN+rVV10 single point with independent-particle optics (71 atoms, 18 k-points, 1 k-point for the optics, 121 empty bands): 61 s on 16 vCPUs (AMD EPYC).", "Together these used 64 vCPU-minutes."]}}